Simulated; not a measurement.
{"formula": "ScN", "space_group": "Fm-3m", "property": "Bader charges", "method": {"name": "r²SCAN, with Bader's analysis of the density", "program": "our DFT code", "known_error": "In our tests on over 100 crystals, our DFT code's and VASP's mean charges of an element differed by 0.01 e in the median, and by about 0.3 e at most, in perchlorates, where our DFT code's match a calculation with all the electrons."}, "notes": ["A Bader charge is not an oxidation state: in a salt it's usually smaller, and in an alloy it also counts how the atoms share the space.", "Our own script averages the atoms' charges, and gives any maximum of the density on a bond between two like atoms of a non-metal or metalloid to those atoms."], "caution": "The crystal's structure or ground state is in some doubt; see the notes after the results.", "values": {"mean_charges_e": {"Sc": 1.88, "N": -1.88}, "mean_basin_volumes_Å3": {"Sc": 8.7, "N": 14.1}}, "structure": {"cell": {"a": 4.498}, "sites": [["Sc", "4a", 0, 0, 0], ["N", "4b", 0.5, 0.5, 0.5]], "relaxed_in": "r²SCAN", "starting_structure": "a measured one from the Crystallography Open Database"}, "ground_state": {"method": "r²SCAN", "program": "our DFT code", "energy_above_hull_meV_per_atom": 0, "magnetic_order": "none"}, "notes_on_the_results": {"notes": ["The remaining notes are on the crystal's structure and ground state.", "In r²SCAN, a gap as narrow as this crystal's is often half the real one, or less."]}, "run_times": {"this_property": ["Our DFT code, r²SCAN single point with Bader charges (2 atoms, 12×12×12 k-mesh): 2 s on 4 vCPUs (AMD EPYC)."]}}